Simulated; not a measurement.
{"formula": "NaMnI4", "space_group": "C2/m", "property": "relaxed structure and formation energy", "method": {"name": "r²SCAN+U+rVV10 (U = 1.7 eV on Mn)", "program": "dft", "known_error": "On oxides and halides with a U in our tests, it missed measured formation enthalpies by 0.03 eV per atom and volumes by 2% on average. Its competing phases and elements may have used any of our builds. Put on one zero, their energies agreed within 0.13 meV per atom in nine of ten, but about one magnetic run in fifty ended in another state."}, "notes": ["A learned potential took the relaxation's first steps, and DFT finished it. No distortion of lower symmetry was looked for, except any that an order of spins or orbitals brings, so the crystal may be unstable against one.", "The values with spin–orbit coupling rest on a further run, with no atom moved and the spins started along c. All the others leave it out.", "The hull is built from a list of measured and predicted phases of these elements, in the same method. Most of those were relaxed by a learned potential and then loosely by DFT, which in a few left the potential's cell as it was.", "The energies of the metals with a U, and of O₂, F₂ and Cl₂, each have a shift that is fitted to measured formation enthalpies.", "The states at the Fermi level are averaged over about 0.1 eV.", "A label such as I1 counts that element's sites, in the structure's order.", "The formation energy is relative to bcc Na, Mn's fitted energy and solid I₂.", "Our list of phases has no other structure of this formula, so none was compared.", "r²SCAN+U+rVV10 can choose the wrong magnetic order, or give one to a crystal that really has none."], "caution": "Some of these results are doubtful; see the notes after them.", "structure": {"cell": {"a": 14.433, "b": 4.241, "c": 7.641, "beta": 116.81}, "sites": [["Na", "2a", 0, 0, 0], ["Mn", "2d", 0, 0.5, 0.5], ["I", "4i", 0.1293, 0, 0.7622], ["I", "4i", 0.3756, 0, 0.6843]], "relaxed_in": "r²SCAN+U+rVV10 (U = 1.7 eV on Mn)", "before_relaxation": {"source": "a calculated one from the Alexandria database", "space_group": "C2/m", "cell": {"a": 15.468, "b": 4.234, "c": 7.748, "beta": 114.29}, "sites": [["Na", "2a", 0, 0, 0], ["Mn", "2d", 0, 0.5, 0.5], ["I", "4i", 0.1159, 0, 0.7422], ["I", "4i", 0.3857, 0, 0.6812]]}}, "values": {"formation_energy_eV_per_atom": -0.806, "energy_above_hull_meV_per_atom": 108, "band_gap_eV": 0.0, "states_at_fermi_level_per_eV_per_atom": 0.41, "unenhanced_sommerfeld_coefficient_mJ_per_K2_per_mol_of_atoms": 0.97, "density_g_per_cm3": 4.66, "volume_Å3_per_atom": 34.79, "magnetic_order": "ferromagnetic", "kind_of_order_is_decided_in_this_method": true, "net_moment_μB_per_formula_unit": 4.0, "formation_energy_with_spin_orbit_eV_per_atom": -0.806, "band_gap_with_spin_orbit_eV": 0.0, "states_at_fermi_level_with_spin_orbit_per_eV_per_atom": 0.63, "dimensions_of_bonding": 2, "is_polar": false, "nearest_neighbours_Å": {"Mn–I": 2.74, "Na–I": 3.1}, "neighbours": {"Na": "6 I (4 at 3.10 and 2 at 3.14 Å) [NaI₆ octahedron, angles 81 to 99°]", "Mn": "6 I (2 at 2.74 and 4 at 2.94 Å) [MnI₆ octahedron]", "I1": "2 Mn at 2.94 Å and 1 Na at 3.14 Å", "I2": "1 Mn at 2.74 Å and 2 Na at 3.10 Å"}, "lowest_mixture_of_other_formulas": [{"formula": "MnI2", "space_group": "P-3m1", "share_of_atoms": 0.5, "formation_energy_eV_per_atom": -0.848, "structure_is_from": "the Materials Project"}, {"formula": "NaI", "space_group": "Fm-3m", "share_of_atoms": 0.333, "formation_energy_eV_per_atom": -1.472, "structure_is_from": "the Materials Project"}, {"formula": "I2", "share_of_atoms": 0.167}], "energy_above_that_mixture_meV_per_atom": 108}, "notes_on_the_results": {"notes": ["Through its 6 I, Na shares edges with 2 Na and 4 Mn. Through its 6 I, Mn shares edges with 4 Na and 2 Mn.", "The strongest bonds, judged by their lengths, form layers, and the shortest contact between those is I–I at 3.86 Å.", "Occupations of the d shells' natural orbitals, out of 1 for each spin, with U = 1.7 eV on Mn: Mn, majority 1.00 × 3, 0.99, 0.89 and minority 0.17, 0.12, 0.04 × 2, 0.02.", "The electrons with a U may settle in several states, and this is the lowest that a search found in this cell.", "Spin–orbit coupling's change in the states at the Fermi level is so large that it may come from a sharp peak in the density of states, and is then unreliable.", "The crystal comes out as a metal with its U, which suits insulators: a U favours moments, and an order of charges or orbitals that would open a gap can be missed."]}, "run_times": {"relaxation_and_ground_state": ["The learned potential PET-OMat, first guess at the structure, which DFT may not use (6 atoms): 12 s on 4 vCPUs (AMD EPYC).", "r²SCAN+U+rVV10 single point, 8 runs (6 atoms, spin-polarised): from 10 s (24 k-points, light settings) to 21 s (98 k-points, light settings) on 4 vCPUs (Intel Xeon), summing to 2.2 min.", "r²SCAN+U+rVV10 single point, 9 runs (spin-polarised, light settings): from 5 s (12 atoms, 40 k-points) to 24 s (24 atoms, 24 k-points) on 16 vCPUs, summing to 2.1 min.", "r²SCAN+U+rVV10 search for the lowest filling of the orbitals, 2 runs (6 atoms, spin-polarised, light settings): 20 s (16 k-points) and 23 s (12 k-points) on 4 vCPUs (Intel Xeon).", "r²SCAN+U+rVV10 relaxation, 5 runs (spin-polarised): from 36 s (6 atoms, 200 k-points, 6 steps) to 91 s (12 atoms, 240 k-points, 7 steps) on 16 vCPUs (Intel Xeon), summing to 4.5 min.", "r²SCAN+U+rVV10 single point with band energies, 2 runs (6 atoms, 480 k-points, spin-polarised): 35 s (bands at 45 k-points) and 63 s (bands at 335 k-points) on 16 vCPUs (Intel Xeon).", "r²SCAN+U+rVV10 single point with density of states (6 atoms, 108 k-points, 864-point k-mesh for the density of states, spin-polarised): 24 s on 16 vCPUs (AMD EPYC).", "r²SCAN+U+rVV10+SOC single point with density of states (6 atoms, 108 k-points, 864-point k-mesh for the density of states): 70 s on 16 vCPUs (AMD EPYC).", "Together these used 2.8 vCPU-hours."]}}